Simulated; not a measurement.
{"formula": "CaBi2ScO6", "space_group": "R3", "property": "Bader charges", "method": {"name": "r²SCAN, with Bader's analysis of the density", "program": "our DFT code", "known_error": "In our tests on over 100 crystals, our DFT code's and VASP's mean charges of an element differed by 0.01 e in the median, and by about 0.3 e at most, in perchlorates, where our DFT code's match a calculation with all the electrons."}, "notes": ["Sites are numbered by element in the order of the structure's list, and are given only where an element's atoms differ by 0.05 e or more.", "A Bader charge is not an oxidation state: in a salt it's usually smaller, and in an alloy it also counts how the atoms share the space.", "Our own script averages the atoms' charges, and gives any maximum of the density on a bond between two like atoms of a non-metal or metalloid to those atoms.", "The values leave out spin–orbit coupling.", "The remaining notes are on the crystal's structure and ground state.", "r²SCAN can choose the wrong magnetic order, or give one to a crystal that really has none."], "caution": "The crystal's structure or ground state is in some doubt; see the notes after the results.", "structure": {"cell": {"a": 5.776, "c": 15.01}, "sites": [["Ca", "3a", 0, 0, 0], ["Bi", "3a", 0, 0, 0.2144], ["Bi", "3a", 0, 0, 0.7213], ["Sc", "3a", 0, 0, 0.5074], ["O", "9b", 0.0183, 0.3995, 0.7809], ["O", "9b", 0.0582, 0.6715, 0.2748]], "relaxed_in": "r²SCAN", "starting_structure": "a calculated one from the Alexandria database"}, "values": {"mean_charges_e": {"Ca": 1.59, "Bi": 2.02, "Sc": 2.09, "O": -1.29}, "charges_of_unlike_sites_e": {"Bi1": 2.12, "Bi2": 1.92}, "mean_basin_volumes_Å3": {"Ca": 11.8, "Bi": 17.8, "Sc": 8.7, "O": 14.8}}, "ground_state": {"method": "r²SCAN", "program": "our DFT code", "energy_above_hull_meV_per_atom": 92, "magnetic_order": "ferromagnetic", "kind_of_order_is_decided_in_this_method": false}, "notes_on_the_results": {"notes": ["The remaining notes are on the crystal's structure and ground state.", "The magnetic order is undecided, since the lowest states are too close to rank with confidence.", "The gap depends on the order: in r²SCAN and on the same k-points, another state, with opposed spins and no net moment, has a gap that is 0.26 eV wider.", "In r²SCAN, a gap as narrow as this crystal's is often half the real one, or less.", "By the formula's charges, its Bi has a partly filled s shell, so in the real crystal those ions may split into two valences, and have no moments. In our tests the lowest forms of BaBiO₃, SrBiO₃ and BiO₂ had two Bi sites and no moments."]}, "run_times": {"this_property": ["Our DFT code, r²SCAN single point with Bader charges (10 atoms, 392 k-points, spin-polarised): 22 s on 16 vCPUs (AMD EPYC)."]}}